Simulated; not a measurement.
{"formula": "NaTlPb2Cl6", "space_group": "R3", "property": "spin–orbit splittings at the band edges", "method": {"name": "r²SCAN with spin–orbit coupling", "program": "dft", "known_error": "In our tests on 11 semiconductors with no atom heavier than tellurium, r²SCAN's split-off energies were typically 5% under the measured ones (in Carrier and Wei, arXiv:cond-mat/0403409), while its gaps are usually too narrow, and its spin splittings have had only one test against measurement (Sakano et al., arXiv:1205.3005)."}, "notes": ["The bands, and so the gap, were made self-consistent with spin–orbit coupling, with no atom moved.", "Coordinates of k are in the reciprocal axes of the conventional cell.", "The remaining notes are on the crystal's structure and ground state.", "Without spin–orbit coupling, the gap in r²SCAN+rVV10 of a halide of Tl or Pb is typically about 10% too narrow.", "With spin–orbit coupling a gap in r²SCAN+rVV10 is usually too narrow, so it needn't be nearer the real one than the gap without."], "structure": {"cell": {"a": 7.502, "c": 18.803}, "sites": [["Na", "3a", 0, 0, 0], ["Tl", "3a", 0, 0, 0.4798], ["Pb", "3a", 0, 0, 0.2081], ["Pb", "3a", 0, 0, 0.697], ["Cl", "9b", 0.0229, 0.3693, 0.2703], ["Cl", "9b", 0.0832, 0.7149, 0.7718]], "relaxed_in": "r²SCAN+rVV10", "starting_structure": "a calculated one from the Alexandria database"}, "values": {"r²SCAN_gap_without_the_coupling_eV": 3.72, "r²SCAN_gap_with_the_coupling_eV": 2.72, "valence_top_at": "near k = (0.02, 0, 0.02)", "conduction_bottom_at": "near k = (0.08, 0.06, 0.08)", "valence_spin_splitting_meV": 9, "valence_spin_splitting_coefficient_α_eV_Å": 0.21, "conduction_spin_splitting_meV": 290, "conduction_spin_splitting_coefficient_α_eV_Å": 1.3}, "ground_state": {"method": "r²SCAN+rVV10", "program": "dft", "energy_above_hull_meV_per_atom": 72, "magnetic_order": "none"}, "notes_on_the_results": {"notes": ["Without the coupling, neither edge is a threefold level that lies clear of the other bands, so no split-off energy is given.", "Spins at the valence edge: the band's two branches lie 8.5 meV apart. The edge lies 0.021 Å⁻¹ from Γ, where time reversal makes them meet, and 1.9 meV higher than the band there. Near Γ they part by 2αk, with a linear coefficient α of 0.21 eV Å across [0 0 1] and next to nothing along it. The spins mix Rashba's pattern with a radial one. Their component along any one axis makes up at most 50% of their squared length, with each direction of k weighted by its splitting squared. Rashba's pattern makes up 84% of the spins' squared length, with the same weights.", "Spins at the conduction edge: the band's two branches lie 289 meV apart. The edge lies 0.126 Å⁻¹ from Γ, where time reversal makes them meet, and 76 meV lower than the band there. Near Γ they part by 2αk, with a linear coefficient α of 1.26 eV Å across [0 0 1] and 1.01 along it. The spins mix Rashba's pattern with a radial one. Their component along any one axis makes up at most 53% of their squared length, with each direction of k weighted by its splitting squared. But the spin–orbit field that splits the branches keeps less to one axis than the spins do, since they follow it more fully along some axes than along others. The field's share, which is the largest α² over the sum of α² along α's three principal axes, is 38%, and counts as the overall share. Rashba's pattern makes up 46% of the spins' squared length, with the same weights."]}, "run_times": {"this_property": ["r²SCAN single point, 2 runs (10 atoms): 6 s (3×3×3 k-mesh) and 16 s (5×5×5 k-mesh) on 4 vCPUs (Intel Xeon).", "r²SCAN single point with band energies, 4 runs (10 atoms, 3×3×3 k-mesh): from 16 s (bands at 30 k-points) to 23 s (bands at 41 k-points) on 4 vCPUs (Intel Xeon), summing to 73 s.", "r²SCAN+SOC single point with band energies (10 atoms, 3×3×3 k-mesh, with a search for the band edges over many further k-points): 28 s on 16 vCPUs (Intel Xeon).", "Together these used 14 vCPU-minutes."]}}